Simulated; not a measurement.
{"formula": "Na3AcPu2S6", "space_group": "C2/m", "property": "electric field gradients and quadrupole couplings", "method": {"name": "r²SCAN", "program": "dft", "known_error": "In our tests on 74 crystals, none a known magnet or with a U, 83 quadrupole couplings lay typically 10% from the measured ones, but small ones can be far off, and in four salts with nearly degenerate d orbitals Fe's Mössbauer splittings were mostly 1.6 to 3 times too large."}, "notes": ["The gradients are for atoms at rest. Vzz is the tensor's principal value of largest size. A coupling is the size of eQVzz/h, for the isotope's tabulated quadrupole moment Q (Stone, IAEA, INDC(NDS)-0833, 2021). A site's number counts its element's sites in the structure's order.", "Spin–orbit coupling is left out, which can move the gradients at and beside Pu. In our tests it moved some heavy elements' by next to nothing, and Bi's in Bi₂Se₃ by over half.", "We haven't compared a gradient at Ac with measurement, so the known error doesn't cover it.", "The remaining notes are on the crystal's structure and ground state.", "A partly filled 5f shell has several states in r²SCAN, and a calculation can end in one that is up to 0.1 eV per atom above the lowest, with another gap and another ranking of the magnetic orders.", "r²SCAN puts the filled 5f levels of plutonium too high and the empty ones too low, so the real gap may be much wider than r²SCAN's.", "With spin–orbit coupling a gap in r²SCAN is usually too narrow, so it needn't be nearer the real one than the gap without.", "r²SCAN can choose the wrong magnetic order, or give one to a crystal that really has none."], "caution": "The crystal's structure or ground state is in some doubt; see the notes after the results.", "values": {"sites": {"Na1": {"Vzz_1e21_V_per_m2": -0.53, "asymmetry": 0.47, "Vzz_axis": "towards a neighbouring S", "isotope": "23Na", "quadrupole_coupling_size_MHz": 1.34, "highest_NQR_line_MHz": 0.693}, "Na2": {"Vzz_1e21_V_per_m2": 0.27, "asymmetry": 0.52, "Vzz_axis": "towards a neighbouring S", "isotope": "23Na", "quadrupole_coupling_size_MHz": 0.685, "highest_NQR_line_MHz": 0.357}, "Ac": {"Vzz_1e21_V_per_m2": 16.5, "asymmetry": 0.12}, "Pu": {"Vzz_1e21_V_per_m2": null}, "S1": {"Vzz_1e21_V_per_m2": -1.23, "asymmetry": 0.25, "isotope": "33S", "quadrupole_coupling_size_MHz": 2.07, "highest_NQR_line_MHz": 1.04}, "S2": {"Vzz_1e21_V_per_m2": -1.18, "asymmetry": 0.1, "isotope": "33S", "quadrupole_coupling_size_MHz": 1.98, "highest_NQR_line_MHz": 0.992}}}, "structure": {"cell": {"a": 7.251, "b": 12.562, "c": 7.048, "beta": 110.12}, "sites": [["Na", "2a", 0, 0, 0], ["Na", "4g", 0, 0.3317, 0], ["Ac", "2d", 0, 0.5, 0.5], ["Pu", "4h", 0, 0.1667, 0.5], ["S", "4i", 0.2309, 0, 0.7368], ["S", "8j", 0.2479, 0.1742, 0.2665]], "relaxed_in": "r²SCAN", "starting_structure": "a calculated one from the Alexandria database"}, "ground_state": {"method": "r²SCAN", "program": "dft", "energy_above_hull_meV_per_atom": 10, "magnetic_order": "antiferromagnetic"}, "notes_on_the_results": {"notes": ["In 10²¹ V/m², Vzz comes out as +11.7 (asymmetry 0.46) at Pu. That isn't given as a value, since the f shell may be partly filled, and this calculation can't be relied on for which of its orbitals are filled.", "The gradients are those of the magnetic state, whose order, uneven filling of the orbitals or slight distortion can give a site a gradient or an asymmetry that the structure's symmetry forbids. Where it makes a site's atoms differ, the largest is given. Vzz runs from −0.53 to −0.48 at Na1, from +0.24 to +0.27 at Na2, from +11.3 to +11.7 at Pu, from −1.23 to +1.00 at S1 and from −1.18 to +0.90 at S2. An NQR line leaves out the hyperfine field of that order, which would split it.", "The remaining notes are on the crystal's structure and ground state.", "The ground state's moments on plutonium are the spins alone, without the orbital moments that spin–orbit coupling brings. The real moments on plutonium, and their order, may be quite different, or they may vanish.", "In its magnetic order, a distortion shifts atoms by up to 0.02 Å, which is averaged out in the structure that is given.", "The ground state's band edges weren't searched for again with spin–orbit coupling, so its gap with that may be too wide."]}, "run_times": {"this_property": ["r²SCAN single point with electric field gradients (48 atoms, 48 k-points, spin-polarised): 27 min on 16 vCPUs (Intel Xeon)."]}}